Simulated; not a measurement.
{"formula": "C6H10N4O", "space_group": "P-1", "property": "refractive index and optical absorption", "method": {"name": "r²SCAN+rVV10 by independent particles, moved to HSE06's gap, without excitons, local fields, phonons or spin–orbit coupling", "program": "dft", "known_error": "In our tests on three crystals of molecules or rare-gas atoms the refractive index was 6 to 9% too high, partly because their relaxed cells are denser than the measured ones."}, "notes": ["Local fields, which are strong in a molecule or a molecular ion, would lower the index most along its bonds, and can halve the birefringence, though they hardly changed a carbonate's.", "The onsets rest on HSE06's gap, which is too narrow in such crystals, and leave out excitons, which lower a real edge and so take back much of that error, or reverse it. In our two tests, that gap lay 0.3 and 0.4 eV above the measured edge of absorption.", "Coordinates of k are in the reciprocal axes of the conventional cell.", "The remaining notes are on the crystal's structure and ground state.", "In a crystal of molecules, the gap in r²SCAN+rVV10 was typically 35 to 45% narrower than by G₀W₀ in our tests."], "values": {"refractive_index_at_long_wavelengths": 1.63, "electronic_permittivity": 2.66, "refractive_index_at_589_nm": 1.66, "refractive_index_at_589_nm_by_polarisation": {"at 46° from c": 1.46, "at 28° from b": 1.67, "at 30° from a": 1.82}, "birefringence_at_long_wavelengths": 0.329, "birefringence_at_589_nm": 0.359, "abbe_number": 32, "onset_of_direct_absorption_at_1_per_μm_eV": 5.18, "onset_above_band_gap_eV": 0.07, "onset_of_direct_absorption_at_10_per_μm_eV": 5.35, "direct_absorption_at_589_nm_per_μm": 0, "efficiency_of_an_ideal_solar_cell_0.5_μm_thick_by_direct_absorption_percent": 0.0}, "structure": {"cell": {"a": 7.135, "b": 8.011, "c": 8.44, "alpha": 71.11, "beta": 64.8, "gamma": 75.89}, "sites": [["C", "2i", 0.0408, 0.1855, 0.1087], ["C", "2i", 0.0589, 0.3149, 0.1856], ["C", "2i", 0.1025, 0.5508, 0.762], ["C", "2i", 0.2518, 0.3125, 0.1918], ["C", "2i", 0.2997, 0.6899, 0.2843], ["C", "2i", 0.3982, 0.8766, 0.4136], ["H", "2i", 0.1536, 0.9083, 0.9534], ["H", "2i", 0.1333, 0.7292, 0.3507], ["H", "2i", 0.2715, 0.7321, 0.8528], ["H", "2i", 0.2343, 0.9107, 0.493], ["H", "2i", 0.3316, 0.6637, 0.1561], ["H", "2i", 0.3537, 0.5731, 0.3708], ["H", "2i", 0.3538, 0.9496, 0.1704], ["H", "2i", 0.4305, 0.1907, 0.8281], ["H", "2i", 0.4646, 0.7589, 0.4904], ["H", "2i", 0.4831, 0.9887, 0.3733], ["O", "2i", 0.197, 0.0747, 0.049], ["N", "2i", 0.142, 0.8174, 0.8978], ["N", "2i", 0.2403, 0.4406, 0.7194], ["N", "2i", 0.4139, 0.3059, 0.1972], ["N", "2i", 0.4141, 0.8383, 0.2479]], "relaxed_in": "r²SCAN+rVV10", "starting_structure": "a measured one from the Crystallography Open Database"}, "ground_state": {"method": "r²SCAN+rVV10", "program": "dft", "energy_above_hull_meV_per_atom": 190, "magnetic_order": "none"}, "notes_on_the_results": {"notes": ["Every transition is moved up by 0.93 eV, which makes the least direct gap 5.18 eV, as in HSE06. The band gap in HSE06 is 5.10 eV, and without phonons nothing is absorbed between the two.", "The transition across r²SCAN+rVV10's least direct gap, at the zone-boundary point k = (0.5, 0, 0.5), is weak: its Kane energy 2|p|²/m is 0.27 eV, as a mean over polarisations. The first transition at that point whose mean Kane energy is 1 eV or more lies 0.21 eV higher.", "Some polarisation reaches 1 per μm at 5.18 eV, and at 6.00 eV all of them do, a spread of 0.82 eV. The first polarisation lies at 34° from b and the last at 46° from c, 86° apart.", "Up to 12 eV, the mean ε₂, smoothed by 0.1 eV, has 5 peaks, of which the lowest in energy and the most prominent are 2.4 at 5.6 eV, 3.4 at 6.4 eV, 2.6 at 7.2 eV and 3.3 at 8.4 eV.", "The remaining notes are on the crystal's structure and ground state.", "Its volume ends 6% smaller than in the measured structure from which it began. The calculation leaves out thermal and zero-point expansion."]}, "run_times": {"this_property": ["HSE06 single point with band energies (42 atoms, 18 k-points, bands at 7 k-points): 28 s on 16 vCPUs (AMD EPYC).", "r²SCAN+rVV10 single point with independent-particle optics (42 atoms, 48 k-points, 161 bands, k·p interpolation between the k-points): 31 s on 16 vCPUs (AMD EPYC).", "r²SCAN+rVV10 single point with independent-particle optics (42 atoms, 48 k-points, 1 k-point for the optics, 64 empty bands): 28 s on 16 vCPUs (AMD EPYC).", "Together these used 23 vCPU-minutes."]}}